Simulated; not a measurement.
{"formula": "Sc6NiAg2", "space_group": "Amm2", "property": "relaxed structure and formation energy", "method": {"name": "r²SCAN", "program": "dft", "known_error": "On magnetic metals in our tests, it missed measured formation enthalpies by 0.08 eV per atom and volumes by 2% on average. Its competing phases and elements may have used any of our builds. Put on one zero, their energies agreed within 0.13 meV per atom in nine of ten, but about one magnetic run in fifty ended in another state."}, "notes": ["A learned potential took the relaxation's first steps, and DFT finished it. No distortion of lower symmetry was looked for, except any that an order of spins or orbitals brings, so the crystal may be unstable against one.", "The hull is built from a list of measured and predicted phases of these elements, in the same method. Most of those were relaxed by a learned potential and then loosely by DFT, which in a few left the potential's cell as it was.", "In our tests the cohesive energies of 22 transition metals missed by 0.4 eV per atom on average, and a compound carries its elements' errors in proportion.", "The states at the Fermi level are averaged over about 0.1 eV.", "A label such as Sc1 counts that element's sites, in the structure's order.", "The formation energy is relative to hcp Sc (ferromagnetic in r²SCAN, unlike the real metal; the moments lower that metal by about 40 meV per Sc atom), ferromagnetic fcc Ni and fcc Ag.", "Our list of phases has no other structure of this formula, so none was compared.", "r²SCAN can give a metal moments that are too large, or that the real one lacks, and can choose the wrong order."], "structure": {"cell": {"a": 3.444, "b": 14.379, "c": 7.654}, "sites": [["Sc", "2a", 0, 0, 0], ["Sc", "2b", 0.5, 0, 0.366], ["Sc", "4d", 0, 0.1941, 0.3798], ["Sc", "4e", 0.5, 0.1245, 0.7147], ["Ni", "2a", 0, 0, 0.6234], ["Ag", "4e", 0.5, 0.1676, 0.0831]], "relaxed_in": "r²SCAN", "before_relaxation": {"source": "a calculated one from the Alexandria database", "space_group": "Amm2", "cell": {"a": 3.378, "b": 14.127, "c": 8.022}, "sites": [["Sc", "2a", 0, 0, 0], ["Sc", "2b", 0.5, 0, 0.3604], ["Sc", "4d", 0, 0.199, 0.3937], ["Sc", "4e", 0.5, 0.1216, 0.7176], ["Ni", "2a", 0, 0, 0.604], ["Ag", "4e", 0.5, 0.1666, 0.0945]]}}, "values": {"formation_energy_eV_per_atom": -0.195, "energy_above_hull_meV_per_atom": 68, "cohesive_energy_eV_per_atom": 4.03, "band_gap_eV": 0.0, "states_at_fermi_level_per_eV_per_atom": 1.02, "unenhanced_sommerfeld_coefficient_mJ_per_K2_per_mol_of_atoms": 2.41, "density_g_per_cm3": 4.77, "volume_Å3_per_atom": 21.06, "magnetic_order": "ferromagnetic", "kind_of_order_is_decided_in_this_method": true, "net_moment_μB_per_formula_unit": 2.77, "dimensions_of_bonding": 3, "is_polar": true, "nearest_neighbours_Å": {"Sc–Ni": 2.58, "Sc–Ag": 2.88}, "neighbours": {"Sc1": "1 Ni at 2.88 Å, 4 Ag at 3.03 Å and 8 Sc (2 at 3.29, 4 at 3.31 and 2 at 3.44 Å)", "Sc2": "2 Ni at 2.62 Å (82° apart), 10 Sc at 3.21 to 3.44 Å and 2 Ag at 3.24 Å", "Sc3": "4 Ag (2 at 2.88 and 2 at 3.06 Å), 8 Sc at 3.25 to 3.44 Å and 1 Ni at 3.36 Å", "Sc4": "2 Ni at 2.58 Å (84° apart), 2 Ag at 2.89 and 3.15 Å and 9 Sc at 3.21 to 3.44 Å", "Ni": "9 Sc (7 at 2.58 to 2.88 and 2 at 3.36 Å)", "Ag": "9 Sc at 2.88 to 3.24 Å and 2 Ag at 3.44 Å"}, "shortest_distances_of_other_pairs_Å": {"Ni–Ni": 3.44}, "lowest_mixture_of_other_formulas": [{"formula": "Sc4NiAg", "space_group": "F-43m", "share_of_atoms": 0.667, "formation_energy_eV_per_atom": -0.297, "structure_is_from": "Alexandria"}, {"formula": "Sc2Ag", "space_group": "Fd-3m", "share_of_atoms": 0.333, "formation_energy_eV_per_atom": -0.195, "structure_is_from": "Alexandria"}], "energy_above_that_mixture_meV_per_atom": 68}, "run_times": {"relaxation_and_ground_state": ["The learned potential PET-OMat, first guess at the structure, which DFT may not use (9 atoms): 13 s on 4 vCPUs (AMD EPYC).", "r²SCAN single point, 11 runs (9 atoms): from 25 s (240 k-points, light settings) to 96 s (240 k-points, spin-polarised, light settings) on 4 vCPUs, summing to 11 min.", "r²SCAN single point (9 atoms, 448 k-points, spin-polarised): 37 s on 16 vCPUs (AMD EPYC).", "r²SCAN relaxation, 2 runs (9 atoms, 216 k-points): 20 s (7 steps) and 3.0 min (spin-polarised, 18 steps) on 16 vCPUs.", "r²SCAN single point with band energies (9 atoms, 448 k-points, bands at 222 k-points, spin-polarised): 57 s on 16 vCPUs (AMD EPYC).", "Together these used 2.1 vCPU-hours."]}}